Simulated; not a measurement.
{"series": "Knocking Si, kicked with any ligands of its own, off bare Si(100), with buckled dimers (p(2×2)), along the normal, after a modification (10 in the cell, or 8.5 per nm²)", "what_changes": "the modifier, and with it the site", "about": "These values are gathered from the members' own records, and the series may have further members that aren't given here. A pair of members is compared in the methods that have both. The methods disagree on it if two put it in opposite orders, each by more than any stated margin, and it's otherwise too close to tell if one is within that margin. Signs are counted likewise. A percentage is null where the mean size is within the margin. Agreement between methods doesn't show that they're right.", "quantities": [{"quantity": "the least kick that takes it off, in eV", "methods_and_checks": ["Molecular dynamics in r²SCAN in VASP, on few k-points, with each threshold found to within 3%. Where surfaces are compared, each has one site, chosen for its few bonds to the host, and beside a foreign atom if any is. It needn't be the easiest site. A group's atoms all get the same velocity, and the threshold for a recoil of just one of them could be quite different. A sample was searched again in other functionals. Three thresholds in r²SCAN were checked against electron-beam damage. A threshold's largest part is the energy to free an atom, which was checked by 24 elements' cohesive energies, without zero-point or spin–orbit terms. In r²SCAN those are a mean of 0.36 eV (6%) off, and the differences between elements 0.51 eV (25%), of which 94% have the right sign. The three thresholds meet the marks that were set beforehand, but those differences miss theirs, of 20%, so a comparison between elemental solids is rough."], "members": [{"member": "added Br: SiBr₃ from atom 64, with 1 bond to Si", "note": "Its own record lists doubts.", "r²SCAN": 2.58}, {"member": "added Cl: SiCl₃ from atom 68, with 1 bond to Si", "note": "Its own record lists doubts.", "r²SCAN": 3.29}, {"member": "added F: SiF₂ from atom 64, with 2 bonds to Si", "note": "Its own record lists doubts.", "r²SCAN": 4.99}, {"member": "added H: SiH₂ from atom 64, with 2 bonds to Si", "r²SCAN": 6.14}]}, {"quantity": "the frozen removal energy, in eV", "methods_and_checks": ["In VASP, on few k-points. The energy to take the kicked atoms far away with every atom frozen, theirs and the slab's, as single points on the r²SCAN structure. The slab and the free atoms are each neutral, and each the lowest that a few starting spins led to. The other methods start from r²SCAN's electronic states, and only rVV10 has long-range dispersion. Nothing relaxes, so it's more than a desorption energy. It can't be measured."], "members": [{"member": "added Br: SiBr₃ from atom 64, with 1 bond to Si", "note": "Its own record lists doubts.", "r²SCAN": 2.35, "r²SCAN+rVV10": 2.82, "PBEsol": 2.53, "RPBE": 1.49, "HSE06": 2.22}, {"member": "added Cl: SiCl₃ from atom 68, with 1 bond to Si", "note": "Its own record lists doubts.", "r²SCAN": 2.62, "r²SCAN+rVV10": 3.01, "PBEsol": 2.72, "RPBE": 1.91, "HSE06": 2.52}, {"member": "added F: SiF₂ from atom 64, with 2 bonds to Si", "note": "Its own record lists doubts.", "r²SCAN": 3.44, "r²SCAN+rVV10": 3.69, "PBEsol": 3.24, "RPBE": 2.55, "HSE06": 3.33}, {"member": "added H: SiH₂ from atom 64, with 2 bonds to Si", "r²SCAN": 5.08, "r²SCAN+rVV10": 5.27, "PBEsol": 5.06, "RPBE": 4.37, "HSE06": 5.05}], "agreement": {"margin": 0.1, "all methods": {"on_each_member's_sign": {"agree": 4, "disagree": 0}, "on_each_pair's_order": {"agree": 6, "disagree": 0}}, "r²SCAN+rVV10 against r²SCAN": {"on_each_member's_sign": {"agree": 4, "disagree": 0}, "on_each_pair's_order": {"agree": 6, "disagree": 0}, "mean_difference": 0.325, "mean_absolute_difference_as_percent_of_the_mean_size": 9.6, "mean_absolute_difference_in_changes_between_members_as_percent_of_their_mean_size": 10.9}, "PBEsol against r²SCAN": {"on_each_member's_sign": {"agree": 4, "disagree": 0}, "on_each_pair's_order": {"agree": 6, "disagree": 0}, "mean_difference": 0.015, "mean_absolute_difference_as_percent_of_the_mean_size": 3.7, "mean_absolute_difference_in_changes_between_members_as_percent_of_their_mean_size": 14.0}, "RPBE against r²SCAN": {"on_each_member's_sign": {"agree": 4, "disagree": 0}, "on_each_pair's_order": {"agree": 6, "disagree": 0}, "mean_difference": -0.793, "mean_absolute_difference_as_percent_of_the_mean_size": 23.5, "mean_absolute_difference_in_changes_between_members_as_percent_of_their_mean_size": 7.7}, "HSE06 against r²SCAN": {"on_each_member's_sign": {"agree": 4, "disagree": 0}, "on_each_pair's_order": {"agree": 6, "disagree": 0}, "mean_difference": -0.0925, "mean_absolute_difference_as_percent_of_the_mean_size": 2.7, "mean_absolute_difference_in_changes_between_members_as_percent_of_their_mean_size": 3.4}}}]}